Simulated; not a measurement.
{"formula": "Na2Tl2CoF6", "space_group": "C2/m", "property": "band gap", "method": {"name": "HSE06, without phonons or spin–orbit coupling, but for the values that name the coupling", "program": "dft", "known_error": "In our tests on 44 magnetic insulators of 3d metals, HSE06 missed the measured gap, mostly an edge of absorption, by 0.7 eV on average, and was usually too wide."}, "notes": ["The least direct gap is taken within one spin.", "HSE06's band edges were sought on its k-mesh, at points where the ground state's bands lie at or near their edges, and where its own levels pointed to a narrower gap. So a place that symmetry doesn't fix is usually taken from those bands, and is only rough.", "Excitations within a partly filled d shell can absorb light far below this gap.", "That is with the moments along c, and is only an estimate, since a magnet's band edges may be other states in the two methods.", "Coordinates of k are in the reciprocal axes of the conventional cell.", "The remaining notes are on the crystal's structure and ground state.", "r²SCAN+U can choose the wrong magnetic order, or give one to a crystal that really has none."], "caution": "The crystal's structure or ground state is in some doubt; see the notes after the results.", "values": {"band_gap_eV": 2.99, "gap_type": "between opposite spins", "valence_top_at": "zone-boundary point k = (0, 0, 0.5)", "conduction_bottom_at": "near k = (0.26, 1, −0.18)", "least_direct_gap_eV": 3.22, "least_direct_gap_at": "near k = (0.27, 0.98, −0.23)", "band_gap_with_spin_orbit_eV": 2.82, "sizes_of_the_largest_moments_within_atomic_spheres_μB": {"Co": 2.66}}, "structure": {"cell": {"a": 5.853, "b": 9.81, "c": 6.511, "beta": 107.15}, "sites": [["Na", "4g", 0, 0.3383, 0], ["Tl", "4h", 0, 0.1751, 0.5], ["Co", "2a", 0, 0, 0], ["F", "4i", 0.2325, 0, 0.812], ["F", "8j", 0.2083, 0.1531, 0.177]], "relaxed_in": "r²SCAN+U (U = 2.3 eV on Co)", "starting_structure": "a calculated one from the Alexandria database"}, "ground_state": {"method": "r²SCAN+U", "program": "dft", "energy_above_hull_meV_per_atom": 51, "band_gap_eV": 2.4, "band_gap_with_spin_orbit_eV": 2.23, "magnetic_order": "ferromagnetic", "kind_of_order_is_decided_in_this_method": false}, "notes_on_the_results": {"notes": ["The valence top is in the minority spin, and the conduction bottom in the other.", "The gap with spin–orbit coupling is HSE06's, less the 0.17 eV that the coupling takes from the gap in r²SCAN+U on this structure.", "The remaining notes are on the crystal's structure and ground state.", "The magnetic order is undecided, since the lowest states are too close to rank with confidence.", "The gap depends on the order: in r²SCAN+U and on the same k-points, another state, with opposed spins and no net moment, has a gap that is 0.09 eV wider."]}, "run_times": {"this_property": ["HSE06 single point with band energies (11 atoms, 45 k-points, bands at 8 k-points, spin-polarised): 75 s on 16 vCPUs (Intel Xeon)."]}}